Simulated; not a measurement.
{"formula": "FrLi2P", "space_group": "Pmmn", "property": "relaxed structure and formation energy", "method": {"name": "r²SCAN+rVV10", "program": "dft", "known_error": "On compounds with a large volume per atom in our tests, it missed measured formation enthalpies by 0.06 eV per atom and volumes by 1.7% on average."}, "notes": ["A learned potential took the relaxation's first steps, and DFT finished it. No distortion of lower symmetry was looked for, except any that an order of spins or orbitals brings, so the crystal may be unstable against one.", "The values with spin–orbit coupling rest on a further run, with no atom moved. All the others leave it out.", "The hull is built from a list of measured and predicted phases of these elements, in the same method. Most of those were relaxed by a learned potential and then loosely by DFT, which in a few left the potential's cell as it was.", "Our list of phases has no other structure of this formula, so none was compared.", "Nearly all the compounds of Fr from which the hull is built are copies of like elements' compounds, so a missing competing phase is likelier than usual.", "Francium has no stable isotope, so this crystal is radioactive."], "caution": "Some of these results are doubtful; see the notes after them.", "structure": {"origin_choice": 2, "cell": {"a": 4.362, "b": 6.903, "c": 6.741}, "sites": [["Fr", "2a", 0.25, 0.25, 0.0909], ["Li", "4e", 0.25, 0.0661, 0.574], ["P", "2b", 0.25, 0.75, 0.3838]], "relaxed_in": "r²SCAN+rVV10", "before_relaxation": {"source": "a guess, made by putting other elements into another crystal's structure, with its cell estimated from like compounds, by learned potentials and a fit to DFT's volumes", "space_group": "Pmmn", "origin_choice": 2, "cell": {"a": 4.425, "b": 7.028, "c": 6.739}, "sites": [["Fr", "2a", 0.25, 0.25, 0.0924], ["Li", "4e", 0.25, 0.068, 0.5716], ["P", "2b", 0.25, 0.75, 0.3891]]}}, "values": {"formation_energy_eV_per_atom": -0.633, "energy_above_hull_meV_per_atom": 0, "band_gap_eV": 0.89, "gap_is_direct": true, "least_direct_gap_eV": 0.89, "density_g_per_cm3": 4.38, "volume_Å3_per_atom": 25.37, "magnetic_order": "none", "formation_energy_with_spin_orbit_eV_per_atom": -0.638, "band_gap_with_spin_orbit_eV": 0.91, "least_direct_gap_with_spin_orbit_eV": 0.91, "dimensions_of_bonding": 3, "is_polar": false, "nearest_neighbours_Å": {"Li–P": 2.53, "Fr–Li": 3.5}, "neighbours": {"Fr": "8 Li (2 at 3.50, 2 at 3.71 and 4 at 3.82 Å), 6 P (2 at 3.87, 2 at 3.98 and 2 at 4.16 Å) and 6 Fr (4 at 4.26 and 2 at 4.36 Å)", "Li": "3 P (1 at 2.53 and 2 at 2.54 Å), 3 Li (1 at 2.54 and 2 at 2.57 Å) and 4 Fr (1 at 3.50, 1 at 3.71 and 2 at 3.82 Å)", "P": "6 Li (2 at 2.53 and 4 at 2.54 Å) and 4 Fr (2 at 3.87 and 2 at 3.98 Å)"}, "lowest_mixture_of_other_formulas": [{"formula": "Li3P", "space_group": "P6_3/mmc", "share_of_atoms": 0.5, "formation_energy_eV_per_atom": -0.792, "structure_is_from": "the Materials Project"}, {"formula": "Fr2LiP", "space_group": "Cmcm", "share_of_atoms": 0.5, "formation_energy_eV_per_atom": -0.452, "structure_is_by_analogy": true}], "energy_above_that_mixture_meV_per_atom": -11}, "notes_on_the_results": {"notes": ["Through its 3 P, Li shares edges with 3 Li, and corners with 9 Li (Li–P–Li 112 to 167°). That count leaves out Fr.", "The formation energy is relative to bcc Fr (a calculated form, as the solid has never been made), bcc Li and black P (measured enthalpies usually start from red P or else from white P, which lies higher).", "The relaxed crystal is itself among the listed phases, one built by analogy with a form of CsLi₂P.", "No moments survive from a start with parallel spins.", "The band gap is direct, at Γ.", "At its size, the gap in r²SCAN+rVV10 is typically 20 to 40% too narrow, by our tests, and can be under half the real one."]}, "run_times": {"relaxation_and_ground_state": ["The learned potential PET-MAD, first guess at the structure, which DFT may not use (8 atoms): 11 s on 4 vCPUs (Intel Xeon).", "r²SCAN+rVV10 single point, 3 runs (8 atoms): from 12 s (54 k-points) to 34 s (48 k-points, spin-polarised) on 4 vCPUs (Intel Xeon), summing to 70 s.", "r²SCAN+rVV10 relaxation (8 atoms, 90 k-points, 7 steps): 93 s on 4 vCPUs (Intel Xeon).", "r²SCAN+rVV10 single point with band energies (8 atoms, 120 k-points, bands at 135 k-points): 6 s on 16 vCPUs (Intel Xeon).", "r²SCAN+rVV10 single point with band energies (8 atoms, 120 k-points, bands at 5 k-points): 19 s on 4 vCPUs (Intel Xeon).", "r²SCAN+rVV10+SOC single point with band energies (8 atoms, 54 k-points, bands at 14 k-points): 29 s on 16 vCPUs (Intel Xeon).", "Together these used 22 vCPU-minutes."]}}